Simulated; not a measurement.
{"formula": "La3BO3N2", "space_group": "Pnma", "property": "point defect", "of": {"defect": "interstitial H"}, "method": {"name": "HSE06 supercell at one k-point, with the atoms held where r²SCAN left them after a search in PBEsol, and corrected for its size", "program": "VASP 6.6.1, with our DFT code for the band gap and the permittivities, and pydefect 0.10.1 for the correction", "known_error": "Hydrogen's levels were 0.09 eV from measured ones on average in eight semiconductors."}, "notes": ["Charges from +1 to −1 were calculated, in a supercell of 108 atoms whose images lie 11.0 Å apart. There, at one mean-value k-point, away from Γ, VASP relaxed eleven defect structures with PBEsol, and then, with r²SCAN, the best at each charge that the defect held. A relaxation stops, often at its first step in the second functional, once it is predicted to gain under 4 meV more in the first or 8 meV in the second, and that gain is counted. One that runs out of steps may have up to 50 meV left. The size correction (after Kumagai and Oba) uses a static permittivity of 23 to 28 by axis.", "Only its likeliest places were calculated, so a lower one may have been missed. Only the nearest neighbours are listed, so longer bonds may be left out.", "The remaining notes are on the crystal's structure and ground state.", "The gap in r²SCAN is typically 20 to 30% too narrow, by our tests."], "caution": "Some of these results are doubtful; see the notes after them.", "values": {"host_band_gap_eV": 2.15, "stable_charges": [1, -1], "transition_levels": [{"charges": "+1/-1", "above_valence_band_eV": 2.03, "below_conduction_band_eV": 0.12}]}, "structure": {"cell": {"a": 12.721, "b": 3.706, "c": 11.029}, "sites": [["La", "4c", 0.1146, 0.25, 0.1101], ["La", "4c", 0.1275, 0.25, 0.7253], ["La", "4c", 0.3844, 0.25, 0.9172], ["B", "4c", 0.2902, 0.25, 0.4181], ["O", "4c", 0.4032, 0.25, 0.4211], ["O", "4c", 0.4464, 0.25, 0.7102], ["O", "4c", 0.4668, 0.25, 0.1102], ["N", "4c", 0.2329, 0.25, 0.5319], ["N", "4c", 0.2384, 0.25, 0.3002]], "relaxed_in": "r²SCAN", "starting_structure": "a calculated one from the Materials Project"}, "ground_state": {"method": "r²SCAN", "program": "our DFT code", "energy_above_hull_meV_per_atom": 7, "magnetic_order": "none"}, "notes_on_the_results": {"notes": ["VASP then ran HSE06 on two of the defect's structures and on the perfect cell, with the atoms held. Those are the states that were stable in r²SCAN or might become so, and the hybrid hasn't tested any other charge. The valence-band top is the perfect cell's highest level, moved by r²SCAN's step from its k-point to the true top, and the gap of 2.1 eV is HSE06's by our DFT code.", "As the Fermi level rises through the gap, the defect's charge goes from +1 to −1. (+1/−1) lies 2.03 eV above the valence-band top and 0.12 eV below the conduction-band bottom. It takes more than one electron at once (negative U), and there the charge 0 lies 0.10 eV higher by a hydrogen-like estimate.", "Counting from the valence-band top, the study from r²SCAN's energies, in the same gap, has (+1/−1) at 1.98 eV.", "At a charge of +1, it has 1 N at 1.02 Å. At a charge of −1, it has 2 B at 1.90 Å and 3 La at 2.25 to 2.30 Å.", "Much of the conduction-band bottom lies on La, whose 4f levels r²SCAN misplaces, so the defect's levels are less sure than usual."]}, "run_times": {"this_property": ["Our DFT code, r²SCAN single point (36 atoms, 20 k-points): 28 s on 4 vCPUs (AMD EPYC).", "Our DFT code, HSE06 single point (36 atoms, 32 k-points): 4.6 min on 32 vCPUs (AMD EPYC).", "Our DFT code, r²SCAN single point with band energies (36 atoms, 48 k-points, bands at 4 k-points): 15 s on 16 vCPUs (AMD EPYC).", "Our DFT code, r²SCAN DFPT Γ-point phonons, permittivity and Born charges with their ground state (36 atoms, 60 k-points, further k-points of its own for the field's response): 5.7 min on 16 vCPUs (AMD EPYC).", "pydefect, finite-size charge corrections, 13 runs: 2 to 3 s each on 4 vCPUs (AMD EPYC), summing to 36 s.", "Its runs, timed or not, include those on the perfect crystal, and the semilocal search for the defect's structures."]}}